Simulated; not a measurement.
{"formula": "Ni2(TeO3)Cl2", "space_group": "P2_1/m", "property": "effective masses", "method": {"name": "r²SCAN+U+rVV10 without spin–orbit coupling or phonons, as the bare bands' conductivity masses, averaged over each edge's carriers at 300 K", "program": "The DFT code and BoltzTraP2 26.3.1"}, "notes": ["The layers lie in the ab plane.", "A carrier's mass is the harmonic mean over directions.", "The distance to the next band is the least at one k-point, among the states within 0.1 eV of the edge.", "The moments are held in their order, which a real crystal may have lost at 300 K. Another order, even of nearly the same energy, can halve or double a heavy mass.", "These masses can depend strongly on the U, and with the same U two codes differed by a quarter in one of our tests. Real carriers in such a crystal may hop as small polarons, which are left out.", "The remaining notes are on the crystal's structure and ground state.", "In our tests on oxides of divalent Mn or Ni, the gap in r²SCAN with a U was mostly too narrow, by up to 1.8 eV.", "r²SCAN+U+rVV10 can choose the wrong magnetic order, or give one to a crystal that really has none."], "caution": "Some of these results are doubtful; see the notes after them.", "values": {"electron_mass_mₑ": 6.1, "electron_masses_by_direction_mₑ": {"at 8° from [101]": 4.5, "at 19° from [10−1]": 6.7, "along b": 8.0}, "electron_mass_within_layers_mₑ": 6.9, "electron_density_of_states_mass_mₑ": 3.8, "effective_density_of_conduction_states_at_300_K_per_cm3": 1.9e+20, "distance_to_the_next_conduction_band_of_its_spin_eV": 0.01, "hole_mass_mₑ": 2.2, "hole_masses_by_direction_mₑ": {"at 5° from the normal to the bc plane": 1.1, "at 5° from c": 3.1, "along b": 6.5}, "hole_mass_within_layers_mₑ": 2.1, "hole_density_of_states_mass_mₑ": 3.0, "effective_density_of_valence_states_at_300_K_per_cm3": 1.3e+20, "distance_to_the_next_valence_band_of_its_spin_eV": 0.0}, "structure": {"cell": {"a": 5.025, "b": 6.65, "c": 8.026, "beta": 106.1}, "sites": [["Ni", "2a", 0, 0, 0], ["Ni", "2e", 0.2693, 0.25, 0.8014], ["Te", "2e", 0.6072, 0.25, 0.2583], ["Cl", "2e", 0.1646, 0.25, 0.5013], ["Cl", "2e", 0.7466, 0.25, 0.7937], ["O", "2e", 0.2611, 0.25, 0.0696], ["O", "4f", 0.2381, 0.541, 0.8387]], "relaxed_in": "r²SCAN+U+rVV10 (U = 2.4 eV on Ni)", "starting_structure": "a calculated one from the Open Quantum Materials Database"}, "ground_state": {"method": "r²SCAN+U+rVV10", "program": "dft", "energy_above_hull_meV_per_atom": 18, "magnetic_order": "antiferromagnetic"}, "notes_on_the_results": {"notes": ["The magnetic cell is twice as large as the crystal's primitive cell. That folds the bands, so the next band can be the same one, brought from another wavevector."], "on_the_method": {"known_error": "We have no test on magnets or on bands as narrow as its electrons', whose masses depend strongly on the functional and the U, and whose real carriers often hop as small polarons."}}, "run_times": {"this_property": ["r²SCAN+U+rVV10 single point with band energies, 7 runs (32 atoms, 72 k-points, spin-polarised): from 83 s (bands at 35 k-points) to 4.3 min (bands at 257 k-points) on 16 vCPUs (Intel Xeon), summing to 23 min.", "BoltzTraP2, band interpolation and Boltzmann transport (32 atoms, 20 bands, 483 irreducible k-points): 7 s on 4 vCPUs (Intel Xeon).", "Together these used 6.2 vCPU-hours."]}}